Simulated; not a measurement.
{"formula": "C2H8BiGeNS4", "space_group": "P2_1", "property": "effective masses", "method": {"name": "r²SCAN+rVV10 without spin–orbit coupling or phonons, as the bare bands' conductivity masses, averaged over each edge's carriers at 300 K", "program": "The DFT code and BoltzTraP2 26.3.1", "known_error": "Without spin–orbit coupling, masses in compounds of Tl, Pb, Bi, Po or At can be far off, and in our tests on two lead chalcogenides were about four times the measured ones or more."}, "notes": ["The layers lie in the ab plane.", "A carrier's mass is the harmonic mean over directions.", "The distance to the next band is the least at one k-point, among the states within 0.1 eV of the edge.", "Spin–orbit coupling on its heavy atoms can change the masses markedly.", "Values are capped at 50 mₑ. A heavier mass is only rough, and the interpolation's noise can make it far too light.", "Coordinates of k are in the reciprocal axes of the conventional cell.", "The remaining notes are on the crystal's structure and ground state.", "Without spin–orbit coupling, the gap in r²SCAN+rVV10 of a compound of Pb, Bi or Po can be far wider than the real one, as it is in PbTe and Bi₂Te₃.", "With spin–orbit coupling a gap in r²SCAN+rVV10 is usually too narrow, so it needn't be nearer the real one than the gap without."], "structure": {"cell": {"a": 6.663, "b": 6.853, "c": 10.616, "beta": 106.26}, "sites": [["N", "2a", 0.1873, -0.0084, 0.3591], ["H", "2a", -0.0143, 0.1968, 0.4054], ["H", "2a", 0.033, 0.4556, 0.5349], ["H", "2a", 0.1404, 0.5113, 0.7052], ["H", "2a", 0.1743, 0.8492, 0.3222], ["H", "2a", 0.2176, 0.0811, 0.2882], ["H", "2a", 0.3656, 0.1456, 0.5241], ["H", "2a", 0.3506, 0.8899, 0.5471], ["H", "2a", 0.5104, -0.0158, 0.4507], ["Bi", "2a", 0.2644, 0.0789, 0.958], ["Ge", "2a", 0.2843, 0.5006, 0.1564], ["C", "2a", 0.0152, 0.5421, 0.617], ["C", "2a", 0.3664, 1.0033, 0.4786], ["S", "2a", 0.073, 0.5396, 0.2798], ["S", "2a", 0.0939, 0.4411, 0.9493], ["S", "2a", 0.4827, 0.2393, 0.1978], ["S", "2a", 0.4888, 0.7587, 0.1698]], "relaxed_in": "r²SCAN+rVV10", "starting_structure": "a calculated one from the Materials Project"}, "values": {"electron_mass_mₑ": 1.3, "electron_masses_by_direction_mₑ": {"along a": 0.67, "along b": 1.4, "normal to the ab plane": 41}, "electron_mass_within_layers_mₑ": 0.9, "electron_density_of_states_mass_mₑ": 2.1, "effective_density_of_conduction_states_at_300_K_per_cm3": 7.5e+19, "conduction_bottom_at": "zone-boundary point k = (0.5, 0, −0.5)", "distance_to_the_next_conduction_band_eV": 0.67, "hole_mass_mₑ": 2.3, "hole_masses_by_direction_mₑ": {"along b": 1.2, "along a": 2.3, "normal to the ab plane": "over 50"}, "hole_mass_within_layers_mₑ": 1.6, "hole_density_of_states_mass_mₑ": 7.2, "effective_density_of_valence_states_at_300_K_per_cm3": 4.8e+20, "valence_top_at": "near k = (0.24, 0.18, 0.38)", "distance_to_the_next_valence_band_eV": 0.02}, "ground_state": {"method": "r²SCAN+rVV10", "program": "dft", "energy_above_hull_meV_per_atom": 24, "magnetic_order": "none"}, "notes_on_the_results": {"notes": ["Holes, whose edge lies at a point near k = (0.24, 0.18, 0.38): 1.20 mₑ along b, 2.28 along a and 94 normal to the ab plane, with a harmonic mean of 2.34. Within the layers the mass runs from 1.20 mₑ along b to 2.28 along a, with a harmonic mean of 1.57. Their density-of-states mass, with all bands and valleys, is 7.16 mₑ. At the edge's own wavevector, the next band lies 0.29 eV lower. Among the states within 0.1 eV of the edge, that vertical distance falls to about 0.02 eV."]}, "run_times": {"this_property": ["r²SCAN+rVV10 single point with band energies, 7 runs (34 atoms, 24 k-points): from 9 s (bands at 1 k-point) to 73 s (bands at 272 k-points) on 16 vCPUs, summing to 5.7 min.", "BoltzTraP2, band interpolation and Boltzmann transport (34 atoms, 6 bands, 615 irreducible k-points): 28 s on 4 vCPUs (AMD EPYC).", "Together these used 93 vCPU-minutes."]}}